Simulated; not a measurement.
{"formula": "Sr3FeGe2O9", "space_group": "P-3m1", "property": "magnetic moments under pressure", "method": {"name": "r²SCAN+U (U = 2.5 eV on Fe), from cells of slightly less and more volume with the shape and atoms relaxed, at 0 K", "program": "dft", "known_error": "In our tests of r²SCAN on three strongly magnetic metals, the net moment's fall with pressure was within 12% of the measured one in two of them, but three times too small in YFe₂, and in 29 crystals whose d ln m/d ln V was 1 or more, another meta-GGA found no magnetic order in half, and typically differed by a factor of two in the rest."}, "notes": ["The remaining notes are on the crystal's structure and ground state.", "r²SCAN+U can choose the wrong magnetic order, or give one to a crystal that really has none."], "caution": "Some of these results are doubtful; see the notes after them.", "structure": {"cell": {"a": 5.41, "c": 6.653}, "sites": [["Sr", "1a", 0, 0, 0], ["Sr", "2d", "1/3", "2/3", 0.3365], ["Fe", "1b", 0, 0, 0.5], ["Ge", "2d", "1/3", "2/3", 0.8369], ["O", "3e", 0.5, 0, 0], ["O", "6i", 0.1699, 0.8301, 0.6697]], "relaxed_in": "r²SCAN+U (U = 2.5 eV on Fe)", "starting_structure": "a calculated one from the Alexandria database"}, "values": {"log_moment_slope_with_log_volume": null, "hydrostatic_bulk_modulus_GPa": 162}, "ground_state": {"method": "r²SCAN+U", "program": "dft", "energy_above_hull_meV_per_atom": 73, "magnetic_order": "ferromagnetic"}, "notes_on_the_results": {"notes": ["With 2% less and more volume (steps of 0.02 in ln V), and the shape and atoms relaxed, in the same magnetic order, the pressure changes by +3.47 and −3.02 GPa, which is a bulk modulus of 162 GPa. Each 1% of volume changes a by 0.33% and c by 0.34%.", "The integral of the spin density's size, which is 0.30 μB per atom, changes by −1.34% when squeezed and by +2.44% when stretched. Those make no single slope, as where the spin state changes. The squeezed side alone gives a d ln m/d ln V of 0.67 and the stretched side 1.22, and neither counts as a result.", "Its elastic constants give a hydrostatic bulk modulus of 152 GPa instead, so the modulus and any slopes are rough.", "The remaining notes are on the crystal's structure and ground state.", "The ground state's Fermi level lies about 0.4 eV below a gap of about 1.7 eV, with 1 hole between them for every 15 atoms.", "The crystal comes out as a metal with its U, which suits insulators: a U favours moments, and an order of charges or orbitals that would open a gap can be missed."]}, "run_times": {"this_property": ["r²SCAN+U relaxation in a fixed cell, 5 runs (15 atoms, 486 k-points, spin-polarised): from 26 s (3 steps) to 34 s (5 steps) on 16 vCPUs (AMD EPYC), summing to 2.4 min."]}}